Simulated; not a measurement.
{"property": "core-level binding energies and their shifts (XPS)", "surface": "hydroxylated monoclinic HfO₂(-111), with 2.3 terminal OH and 2.3 bridging OH per nm²", "species": "What this step leaves on the surface.", "step": "First ligand exchange, on hydroxylated monoclinic HfO₂(-111), with 2.3 terminal OH and 2.3 bridging OH per nm²: Hf(NEtMe)₄ binds at O–H and loses NEtMe as HNEtMe", "equation": "O–H* + Hf(NEtMe)₄ → O–Hf(NEtMe)₃* + HNEtMe", "notation": "A star marks what is bound to the surface. NEtMe is ethylmethylamido.", "molecules": ["Hf(NEtMe)₄, tetrakis(ethylmethylamido)hafnium (TEMAH)", "HNEtMe, ethylmethylamine"], "structure_from": "r²SCAN+rVV10 in our DFT code relaxed it, after a search with a learned potential. In that functional the step's energy is -3.36 eV, where a negative one is downhill. That doesn't show that the step occurs, and the product may have lower forms.", "series": ["Core levels after a step on several surfaces: Hf(NEtMe)₄ binds at X–H and loses NEtMe as HNEtMe, changing the surface", "Core levels after a step on hydroxylated monoclinic HfO₂(-111), with 2.3 terminal OH and 2.3 bridging OH per nm²: M(NEtMe)₄ binds at O–H and loses NEtMe as HNEtMe, changing the central atom M", "Core levels after a step on hydroxylated monoclinic HfO₂(-111), with 2.3 terminal OH and 2.3 bridging OH per nm²: HfL₄ binds at O–H and loses L as HL, changing the ligand L", "Core levels after a step on hydroxylated monoclinic HfO₂(-111), with 2.3 terminal OH and 2.3 bridging OH per nm²: Hf(NEtMe)₄ loses one NEtMe after another, the first as it arrives from the gas, changing the number of ligands already lost"], "slab": "The slab was cut from the bulk crystal, with 3 trilayers, of which the lowest is held. Water was split on it, at places that were sought with the learned potential PET-MAD and ranked in r²SCAN+rVV10. Its back has the same ending, which is held too. Here its cell has 78 O, 37 Hf, 35 H, 9 C and 3 N in all, on 1.31 nm², which makes 0.76 of the added species per nm². A terminal OH can lean over to bridge two Hf at almost no change of energy, so an adsorbate can move it. On the like face of ZrO₂ every OH is bridging.", "definition": "A binding energy is the energy that takes one electron out of that atom's core shell, with the other electrons relaxed and the nuclei held, as in the main line of an X-ray photoelectron spectrum (XPS). It counts from the clean face's vacuum level, with the substrate's own lines held where they are on the clean face, as spectra are aligned in practice. A measured spectrum counts from the sample's Fermi level, and so lies several eV lower, so it's the distances between the lines here, the substrate's included, that compare with one. A shift is this line less the other, so that a positive one is a higher binding energy. Its initial-state part is the change in the depth of the shell's Kohn–Sham level without a hole, and its final-state part is the rest, which is negative where the hole is better screened. Satellites, multiplets and vibrations are left out.", "method": "Plane-wave PAW DFT in VASP 6.6.1, in r²SCAN, HSE06 and PBEsol, all on that one structure, with a cutoff of 450 eV, real-space projectors, Gaussian smearing of 0.05 eV, the Γ point, and the Coulomb kernel cut off across the vacuum. The PAW files are O, Hf_sv_GW, H, C and N_GW. Each energy is the difference of two self-consistent total energies, with and without the hole (ΔSCF). The hole is spherical and has no spin, and the rest of the core is frozen. The runs have no spin. The electron leaves the slab. Our own classical correction turns the thin slab, with a hole in every cell, into a thick solid with one hole. It treats the hole as a charge in a layered dielectric (after Komsa and Pasquarello, Phys. Rev. Lett. 110, 095505, 2013), whose permittivity is the slab's own answer to a field in r²SCAN. With a hole the bands' fillings are held, with few or no empty bands, so VASP's warnings of too few bands and of their order are expected. The energy is minimised until a step gains under 3 meV, or for at most 16 steps (twice, if those still gain over 30), in PBEsol from the ground state's orbitals, and then in each other functional from the last one's. That aims at the state which grows out of the ground state, though where the hole pulls an empty level down, electrons can drift into it. Charges are Bader's, from critic2, and count the hole's own. They're only a rough guide to a shift, since a hole makes its atom's basin swell, and the border between two atoms of one element moves easily. So a species' gain of Bader electrons overstates what the hole draws from the slab, most of all where its atom is bonded to the surface. A bond here is a distance within about 0.4 Å of the sum of two covalent radii.", "scale": "The calculation gives only differences, so each functional is made to match one measured line of each element, which no shift depends on: Hf 4f7/2 at 14.2 eV from the Fermi level in hafnium (as given by the X-Ray Data Booklet), with HSE06 made to match r²SCAN on HfCl4 gas instead; N 1s at 405.52 eV in NH3 gas (as given by Jana and Herbert, 2023); C 1s at 290.84 eV in CH4 gas (as given by Wang and Chong, 2025); O 1s at 539.9 eV in H2O gas (as given by Ozaki et al., 2016). ", "known_errors": "Our lab check was on OH, water and small molecules on oxides, half of them on TiO₂. r²SCAN missed 14 measured shifts between two lines of one element in one sample by 0.30 eV on average, or 11% of their mean size (HSE06 by 0.31 eV and PBEsol by 0.29 eV), and by 1.1 at most, and had the right sign in 14 of the 14 of 0.2 eV or more. It missed 4 distances between lines of unlike elements by 0.34 eV on average, or 0.16% (HSE06 by 0.26 eV and PBEsol by 0.53 eV), and by 0.5 at most. That met our own marks. It had no case like this one, with such a species on this sort of substrate, so these values' errors may be larger. A transition metal's own line in a compound is less sure: r²SCAN missed 6 measured shifts of Ti, Cr, Fe and Co between gases by 0.45 eV on average, or 18% (HSE06 by 0.30 eV). The scale of Hf is set in a metallic crystal, and carries over to other materials less well. On such scales r²SCAN's binding energies of gases were off from measurements by -0.1 to +0.1 eV for Sn, -1.2 to -0.3 eV for Ti, -1.1 to -0.3 eV for Cr, +0.3 to +0.4 eV for Fe and +0.2 to +0.9 eV for Co (at most 0.3%), and no other element was tested. A distance between such a line and another element's has that error too, and shifts between like compounds should be surer. On the molecules by which we chose the PAW files, r²SCAN's shifts differed on average from those of all-electron PySCF, whose whole core relaxes, by 0.04 eV for Hf (2%; 3 molecules; 0.25 eV in the final-state part alone), 0.04 eV for N (1%; 8 molecules; 0.02 eV in the final-state part alone), 0.05 eV for C (1%; 10 molecules; 0.03 eV in the final-state part alone) and 0.03 eV for O (2%; 8 molecules; 0.05 eV in the final-state part alone). In tests on a few insulators and semiconductors, a line moved by 0.03 eV on average and 0.16 at most with the holes twice as far apart, at the same coverage (21 holes, in PBEsol); by 0.03 eV on average and 0.10 at most with a thicker slab (9 holes, in PBEsol); by 0.01 eV on average and 0.08 at most with a finer k-mesh (15 holes, in PBEsol); by 0.03 eV on average and 0.13 at most with a cutoff of 600 eV and exact projectors (9 holes, in r²SCAN). Between our thin slabs of one compound, the distance of the substrate's own lines from each other varies by up to about 0.4 eV (0.7 in SrTiO₃). No shift of a surface species from a free molecule was checked against measurements, and such a one also has the error of the face's vacuum level. The lines are for this coverage, and include the field of the species in the other cells. In three PBEsol tests outside metals, a quarter of the coverage moved a line by 0.14 to 0.37 eV, or 14 to 27% of the species' change to the vacuum level. A line also depends on its structure: bonds 0.02 Å shorter moved one molecule's Hf 4f by 0.22 eV.", "substrate": {"about": "Its own lines are of a hole on one atom near the clean slab's middle, which is only 5 Å under its outermost atoms, moved by their initial-state shifts to the mean of that element's atoms there.", "binding_energy_eV": {"Hf 4f7/2": {"r²SCAN": 21.33, "HSE06": 21.31, "PBEsol": 20.97}, "O 1s": {"r²SCAN": 535.2, "HSE06": 535.2, "PBEsol": 535.35}}, "standard_deviation_of_those_atoms'_levels_in_r²SCAN_eV": {"Hf": 0.05, "O": 0.21}, "electronic_permittivity_in_the_slab's_middle_in_r²SCAN": 4.5, "change_of_the_vacuum_level_from_the_clean_face's_in_r²SCAN_eV": -0.63}, "lines": [{"line": "Hf 4f7/2", "atom": "Hf1", "which_is": "Hf in C9H24HfN3, bonded to 3 N, and to 2 O of the surface", "atoms_like_it_with_itself": 1, "bond_lengths_ang": {"N": [2.06, 2.17, 2.21], "surface O": [1.92, 2.2]}, "height_over_the_clean_face's_outermost_heavy_atom_ang": 0.9, "binding_energy_eV": {"r²SCAN": 20.63, "HSE06": 20.62, "PBEsol": 20.32}, "shifts": [{"from": "the substrate's own line", "eV": {"r²SCAN": -0.7, "HSE06": -0.68, "PBEsol": -0.65}, "initial-state_part_in_r²SCAN_eV": -0.67, "final-state_part_in_r²SCAN_eV": -0.03}, {"from": "free Hf(NEtMe)4's Hf bonded to 4 N", "eV": {"r²SCAN": 0.49, "HSE06": 0.5, "PBEsol": 0.46}, "initial-state_part_in_r²SCAN_eV": 1.34, "final-state_part_in_r²SCAN_eV": -0.85}], "in_r²SCAN": {"bader_charge_without_and_with_the_hole_e": [2.42, 2.46], "species'_gain_of_bader_electrons_with_the_hole": 0.36, "correction_for_the_hole's_images_already_included_eV": 2.78}}, {"line": "N 1s", "atom": "N2", "which_is": "N in C9H24HfN3, bonded to 2 C and Hf, and to Hf of the surface", "atoms_like_it_with_itself": 2, "bond_lengths_ang": {"C": [1.48, 1.48], "Hf": [2.17], "surface Hf": [2.38]}, "height_over_the_clean_face's_outermost_heavy_atom_ang": 0.6, "binding_energy_eV": {"r²SCAN": 402.98, "HSE06": 403.08, "PBEsol": 403.12}, "shifts": [{"from": "free Hf(NEtMe)4's N bonded to 2 C and Hf", "eV": {"r²SCAN": 0.23, "HSE06": 0.27, "PBEsol": 0.19}, "initial-state_part_in_r²SCAN_eV": 1.24, "final-state_part_in_r²SCAN_eV": -1.01}], "in_r²SCAN": {"bader_charge_without_and_with_the_hole_e": [-1.28, -1.2], "species'_gain_of_bader_electrons_with_the_hole": 0.22, "range_of_the_like_atoms'_initial-state_shifts_from_this_one_eV": [0.0, 0.13], "correction_for_the_hole's_images_already_included_eV": 2.73}}, {"line": "C 1s", "atom": "C3", "which_is": "C in C9H24HfN3, bonded to 3 H and N", "atoms_like_it_with_itself": 3, "bond_lengths_ang": {"H": [1.09, 1.1, 1.1], "N": [1.45]}, "height_over_the_clean_face's_outermost_heavy_atom_ang": 4.1, "binding_energy_eV": {"r²SCAN": 290.67, "HSE06": 290.71, "PBEsol": 290.64}, "shifts": [{"from": "free Hf(NEtMe)4's C bonded to 3 H and N (the mean of 4 such atoms, at 290.79 eV in r²SCAN, which lie from 290.73 to 290.92)", "eV": {"r²SCAN": -0.11, "HSE06": -0.1, "PBEsol": -0.12}, "initial-state_part_in_r²SCAN_eV": 0.62, "final-state_part_in_r²SCAN_eV": -0.73}], "in_r²SCAN": {"bader_charge_without_and_with_the_hole_e": [0.38, -0.74], "species'_gain_of_bader_electrons_with_the_hole": 0.17, "range_of_the_like_atoms'_initial-state_shifts_from_this_one_eV": [-0.06, 0.03], "correction_for_the_hole's_images_already_included_eV": 3.11}}, {"line": "N 1s", "atom": "N4", "which_is": "N in C9H24HfN3, bonded to 2 C and Hf", "atoms_like_it_with_itself": 1, "bond_lengths_ang": {"C": [1.45, 1.46], "Hf": [2.06]}, "height_over_the_clean_face's_outermost_heavy_atom_ang": 2.9, "binding_energy_eV": {"r²SCAN": 402.54, "HSE06": 402.61, "PBEsol": 402.73}, "shifts": [{"from": "free Hf(NEtMe)4's N bonded to 2 C and Hf", "eV": {"r²SCAN": -0.21, "HSE06": -0.2, "PBEsol": -0.21}, "initial-state_part_in_r²SCAN_eV": 0.6, "final-state_part_in_r²SCAN_eV": -0.81}], "in_r²SCAN": {"bader_charge_without_and_with_the_hole_e": [-1.3, -1.2], "species'_gain_of_bader_electrons_with_the_hole": 0.2, "correction_for_the_hole's_images_already_included_eV": 2.97}}, {"line": "C 1s", "atom": "C5", "which_is": "C in C9H24HfN3, bonded to 2 H, N and C", "atoms_like_it_with_itself": 3, "bond_lengths_ang": {"H": [1.09, 1.1], "N": [1.48], "C": [1.52]}, "height_over_the_clean_face's_outermost_heavy_atom_ang": 1.3, "binding_energy_eV": {"r²SCAN": 290.36, "HSE06": 290.42, "PBEsol": 290.33}, "shifts": [{"from": "free Hf(NEtMe)4's C bonded to 2 H, N and C", "eV": {"r²SCAN": -0.45, "HSE06": -0.43, "PBEsol": -0.5}, "initial-state_part_in_r²SCAN_eV": 0.66, "final-state_part_in_r²SCAN_eV": -1.11}], "in_r²SCAN": {"bader_charge_without_and_with_the_hole_e": [0.34, -0.74], "species'_gain_of_bader_electrons_with_the_hole": 0.15, "range_of_the_like_atoms'_initial-state_shifts_from_this_one_eV": [-0.02, 0.17], "correction_for_the_hole's_images_already_included_eV": 2.79}}, {"line": "C 1s", "atom": "C6", "which_is": "C in C9H24HfN3, bonded to 3 H and C", "atoms_like_it_with_itself": 3, "bond_lengths_ang": {"H": [1.09, 1.09, 1.09], "C": [1.53]}, "height_over_the_clean_face's_outermost_heavy_atom_ang": 3.6, "binding_energy_eV": {"r²SCAN": 289.96, "HSE06": 289.99, "PBEsol": 289.96}, "shifts": [{"from": "free Hf(NEtMe)4's C bonded to 3 H and C", "eV": {"r²SCAN": -0.15, "HSE06": -0.13, "PBEsol": -0.15}, "initial-state_part_in_r²SCAN_eV": 0.58, "final-state_part_in_r²SCAN_eV": -0.73}], "in_r²SCAN": {"bader_charge_without_and_with_the_hole_e": [-0.01, -1.07], "species'_gain_of_bader_electrons_with_the_hole": 0.12, "range_of_the_like_atoms'_initial-state_shifts_from_this_one_eV": [-0.02, 0.11], "correction_for_the_hole's_images_already_included_eV": 3.1}}, {"line": "Hf 4f7/2", "atom": "Hf7", "which_is": "surface Hf bonded to 6 O, and to N of the species", "atoms_like_it_with_itself": 2, "bond_lengths_ang": {"O": [2.08, 2.1, 2.11, 2.12, 2.2, 2.27], "species N": [2.38]}, "height_over_the_clean_face's_outermost_heavy_atom_ang": -1.8, "binding_energy_eV": {"r²SCAN": 21.28, "HSE06": 21.29, "PBEsol": 20.91}, "shifts": [{"from": "the substrate's own line", "eV": {"r²SCAN": -0.04, "HSE06": -0.01, "PBEsol": -0.06}, "initial-state_part_in_r²SCAN_eV": -0.01, "final-state_part_in_r²SCAN_eV": -0.03}], "in_r²SCAN": {"bader_charge_without_and_with_the_hole_e": [2.64, 2.76], "range_of_the_like_atoms'_initial-state_shifts_from_this_one_eV": [0.0, 0.1], "correction_for_the_hole's_images_already_included_eV": 2.52}}, {"line": "O 1s", "atom": "O8", "which_is": "surface O bonded to 3 Hf, and to Hf of the species", "atoms_like_it_with_itself": 1, "bond_lengths_ang": {"Hf": [2.2, 2.21, 2.28], "species Hf": [2.2]}, "height_over_the_clean_face's_outermost_heavy_atom_ang": -1.3, "binding_energy_eV": {"r²SCAN": 535.12, "HSE06": 535.14, "PBEsol": 535.24}, "shifts": [{"from": "the substrate's own line", "eV": {"r²SCAN": -0.09, "HSE06": -0.06, "PBEsol": -0.11}, "initial-state_part_in_r²SCAN_eV": -0.07, "final-state_part_in_r²SCAN_eV": -0.02}], "in_r²SCAN": {"bader_charge_without_and_with_the_hole_e": [-1.37, -0.84], "correction_for_the_hole's_images_already_included_eV": 2.57}}, {"line": "O 1s", "atom": "O9", "which_is": "surface O bonded to Hf, and to Hf of the species", "atoms_like_it_with_itself": 1, "bond_lengths_ang": {"Hf": [2.05], "species Hf": [1.92]}, "hydrogen_bonds": ["accepted from O, 1.90 Å from the H"], "height_over_the_clean_face's_outermost_heavy_atom_ang": 0.0, "binding_energy_eV": {"r²SCAN": 534.95, "HSE06": 534.93, "PBEsol": 535.09}, "shifts": [{"from": "the substrate's own line", "eV": {"r²SCAN": -0.25, "HSE06": -0.27, "PBEsol": -0.26}, "initial-state_part_in_r²SCAN_eV": -0.26, "final-state_part_in_r²SCAN_eV": 0.01}], "in_r²SCAN": {"bader_charge_without_and_with_the_hole_e": [-1.24, -0.75], "correction_for_the_hole's_images_already_included_eV": 2.66}}], "agreement_of_the_functionals": {"shifts_whose_sign_they_agree_on": 8, "shifts_whose_sign_they_disagree_on": 0, "other_shifts_within_0.1_eV_of_zero_in_one_or_more": 2, "their_mean_span": "0.04 eV, or 14% of the shifts' mean size"}, "clean_face's_top_atoms'_binding_energies_in_r²SCAN_eV": ["O bonded to H and Hf, 0.0 Å deep: 535.96", "Hf bonded to 7 O, 1.9 Å deep: 21.28", "Hf bonded to 7 O, 2.2 Å deep: 21.59", "O bonded to H and 2 Hf, 0.6 Å deep: 536.22", "O bonded to 3 Hf, 1.3 Å deep: 534.75", "O bonded to 3 Hf, 1.2 Å deep: 535.15", "Hf bonded to 6 O, 1.9 Å deep: 21.52", "O bonded to 4 Hf, 2.8 Å deep: 535.51", "O bonded to 3 Hf, 2.0 Å deep: 534.75", "O bonded to 3 Hf, 1.7 Å deep: 535.11", "O bonded to 3 Hf, 3.2 Å deep: 535.19"], "structure": {"about": "In Å, with z along the outward normal. The atoms with lines are numbered, and the rest of the species and the slab's nearest atoms follow.", "cell_ang": [[11.87, 0.0, 0.0], [-4.945, 11.033, 0.0], [0.0, 0.0, 26.0]], "atoms": ["Hf1 0.00 0.00 0.00", "N2 1.08 -1.87 -0.27", "C3 0.16 0.18 3.20", "N4 -0.54 -0.19 1.98", "C5 0.75 -3.13 0.44", "C6 -2.89 0.31 2.68", "Hf7 0.96 -1.94 -2.65", "O8 0.55 0.15 -2.12", "O9 -1.72 0.02 -0.85", "C -0.02 4.28 0.85", "C -0.32 2.85 0.41", "N 0.85 2.04 -0.05", "C 1.97 2.25 0.90", "H 0.51 4.31 1.81", "H 0.58 4.81 0.11", "H -0.96 4.82 0.97", "H -1.07 2.87 -0.38", "H -0.79 2.34 1.27", "H 2.72 1.47 0.79", "H 2.47 3.20 0.73", "H 1.60 2.24 1.93", "C 1.05 -3.18 1.93", "C 2.31 -1.25 0.25", "H 0.56 -2.37 2.46", "H 2.12 -3.14 2.14", "H 0.68 -4.12 2.33", "H 1.33 -3.95 -0.04", "H -0.30 -3.34 0.27", "H 2.56 -0.35 -0.32", "H 3.17 -1.92 0.14", "H 2.22 -0.99 1.32", "C -1.86 -0.74 2.26", "H -3.86 -0.16 2.89", "H -3.03 1.04 1.88", "H -2.58 0.84 3.58", "H -2.24 -1.25 1.37", "H -1.78 -1.51 3.05", "H 0.12 -0.63 3.94", "H -0.25 1.07 3.68", "H 1.21 0.38 2.99", "H -2.62 -1.63 -1.12", "Hf -1.59 0.53 -2.83", "O 1.00 -2.13 -4.72", "O 2.07 -3.73 -2.80", "O -0.32 -3.53 -2.09", "O 2.99 -1.33 -2.61", "O 3.25 1.32 -1.52", "Hf 1.45 2.15 -2.38", "O 3.84 -3.82 -0.88", "H 3.77 2.06 -1.11", "O -1.10 -1.43 -3.46", "O 0.37 4.02 -2.11", "H 3.02 -5.33 -1.14", "H 4.68 -3.92 -0.43", "O 4.48 3.63 -0.85", "O -0.33 2.10 -3.62", "O -3.55 -0.02 -2.86", "O 2.49 -6.08 -1.51", "O -2.65 2.36 -2.61", "O 2.42 1.13 -3.96", "O -3.13 -2.38 -1.50", "Hf 0.80 -5.33 -2.57", "Hf -1.41 3.95 -3.13", "H 5.31 3.59 -0.37"]}, "run_times": ["the ground state of a slab in VASP, in PBEsol and then r²SCAN and then HSE06, with its answer to a field (162 atoms): 5,806 s on 16 vCPUs (AMD EPYC).", "a core hole of a slab in VASP, in PBEsol and then r²SCAN and then HSE06, 9 runs (162 atoms): 1,991 to 4,289 s each on 16 vCPUs (AMD EPYC, Intel Xeon)."]}